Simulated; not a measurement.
{"formula": "LaAg2Zn9", "space_group": "R-3m", "property": "electric field gradients and quadrupole couplings", "method": {"name": "r²SCAN", "program": "dft", "known_error": "In our tests on 74 crystals, 83 quadrupole couplings of various elements lay typically 10% from the measured ones, and within 25% four times in five, though small ones can be far off."}, "notes": ["The gradients are for atoms at rest. Vzz is the tensor's principal value of largest size. A coupling is the size of eQVzz/h, for the isotope's tabulated quadrupole moment Q (Stone, IAEA, INDC(NDS)-0833, 2021). A site's number counts its element's sites in the structure's order."], "caution": "Some of these results are doubtful; see the notes after them.", "structure": {"cell": {"a": 5.232, "c": 24.933}, "sites": [["La", "3a", 0, 0, 0], ["Ag", "6c", 0, 0, 0.1373], ["Zn", "3b", 0, 0, 0.5], ["Zn", "6c", 0, 0, 0.3337], ["Zn", "18h", 0.1634, 0.8366, 0.2456]], "relaxed_in": "r²SCAN", "starting_structure": "a calculated one from the Alexandria database"}, "values": {"sites": {"La": {"Vzz_1e21_V_per_m2": -1.53, "asymmetry": 0.0, "Vzz_axis": "along c", "isotope": "139La", "quadrupole_coupling_size_MHz": 7.64, "highest_NQR_line_MHz": 1.64}, "Ag": {"Vzz_1e21_V_per_m2": 0.85, "asymmetry": 0.0}, "Zn1": {"Vzz_1e21_V_per_m2": -6.13, "asymmetry": 0.0, "isotope": "67Zn", "quadrupole_coupling_size_MHz": 18.1, "highest_NQR_line_MHz": 5.43}, "Zn2": {"Vzz_1e21_V_per_m2": -2.66, "asymmetry": 0.0, "isotope": "67Zn", "quadrupole_coupling_size_MHz": 7.85, "highest_NQR_line_MHz": 2.35}, "Zn3": {"Vzz_1e21_V_per_m2": 1.52, "asymmetry": 0.78, "isotope": "67Zn", "quadrupole_coupling_size_MHz": 4.47, "highest_NQR_line_MHz": 1.23}}}, "ground_state": {"method": "r²SCAN", "program": "dft", "energy_above_hull_meV_per_atom": 69, "magnetic_order": "none"}, "notes_on_the_results": {"notes": ["At Ag, Zn1, Zn2 and Zn3, a coarser mesh of k-points may change the gradient by up to a quarter, or by 0.04 × 10²¹ V/m² where it is small."]}, "run_times": {"this_property": ["r²SCAN single point with electric field gradients (12 atoms, 1,323 k-points): 23 s on 16 vCPUs (Intel Xeon).", "r²SCAN single point with electric field gradients (12 atoms, 500 k-points): 16 s on 4 vCPUs (AMD EPYC).", "Together these used 7.2 vCPU-minutes."]}}